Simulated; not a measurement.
{"formula": "Cu2InAlSe2S2", "space_group": "P1", "property": "Bader charges", "method": {"name": "r²SCAN, with Bader's analysis of the density", "program": "our DFT code", "known_error": "In our tests on over 100 crystals, our DFT code's and VASP's mean charges of an element differed by 0.01 e in the median, and by about 0.3 e at most, in perchlorates, where our DFT code's match a calculation with all the electrons."}, "notes": ["A Bader charge is not an oxidation state: in a salt it's usually smaller, and in an alloy it also counts how the atoms share the space.", "Our own script averages the atoms' charges, and gives any maximum of the density on a bond between two like atoms of a non-metal or metalloid to those atoms.", "The remaining notes are on the crystal's structure and ground state.", "r²SCAN puts Cu's and Ag's filled d levels too high, so such a compound's gap is typically 0.6 to 1.1 eV too narrow, and can close."], "values": {"mean_charges_e": {"Cu": 0.48, "In": 1.22, "Al": 2.27, "Se": -1.05, "S": -1.18}, "mean_basin_volumes_Å3": {"Cu": 14.8, "In": 19.4, "Al": 5.9, "Se": 30.9, "S": 27.0}}, "structure": {"cell": {"a": 5.549, "b": 5.551, "c": 6.771, "alpha": 114.16, "beta": 113.85, "gamma": 89.99}, "sites": [["Cu", "1a", 0, 0, 0], ["Cu", "1a", 0.2832, 0.7797, 0.4997], ["In", "1a", 0.7431, 0.2795, 0.4994], ["Al", "1a", 0.5016, 0.5426, 0.9993], ["Se", "1a", 0.1521, 0.1461, 0.7635], ["Se", "1a", 0.8877, 0.4157, 0.2354], ["S", "1a", 0.3633, 0.8808, 0.2343], ["S", "1a", 0.6178, 0.6704, 0.7644]], "relaxed_in": "r²SCAN", "starting_structure": "a calculated one from the Open Quantum Materials Database"}, "ground_state": {"method": "r²SCAN", "program": "our DFT code", "energy_above_hull_meV_per_atom": 42, "magnetic_order": "none"}, "run_times": {"this_property": ["Our DFT code, r²SCAN single point with Bader charges (8 atoms, 294 k-points): 16 s on 16 vCPUs (AMD EPYC)."]}}